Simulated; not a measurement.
{"formula": "Ca2Rh2Cu", "space_group": "Immm", "property": "relaxed structure and formation energy", "method": {"name": "r²SCAN", "program": "dft", "known_error": "On alloys and other crystals with few anions or none in our tests, it missed measured formation enthalpies by 0.05 eV per atom and volumes by 1.5% on average. Its competing phases and elements may have used any of our builds. Put on one zero, their energies agreed within 0.13 meV per atom in nine of ten, but about one magnetic run in fifty ended in another state."}, "notes": ["A learned potential took the relaxation's first steps, and DFT finished it. No distortion of lower symmetry was looked for, except any that an order of spins or orbitals brings, so the crystal may be unstable against one.", "The hull is built from a list of measured and predicted phases of these elements, in the same method. Most of those were relaxed by a learned potential and then loosely by DFT, which in a few left the potential's cell as it was.", "In our tests the cohesive energies of 22 transition metals missed by 0.4 eV per atom on average, and a compound carries its elements' errors in proportion.", "The states at the Fermi level are averaged over about 0.1 eV.", "The formation energy is relative to fcc Ca, fcc Rh and fcc Cu.", "Our list of phases has no other structure of this formula, so none was compared.", "The calculation leaves out spin–orbit coupling, which is strong on Rh, and can change or remove the moments, and with them the order and any gap."], "caution": "Some of these results are doubtful; see the notes after them.", "values": {"formation_energy_eV_per_atom": -0.338, "energy_above_hull_meV_per_atom": 32, "cohesive_energy_eV_per_atom": 4.13, "band_gap_eV": 0.0, "states_at_fermi_level_per_eV_per_atom": 0.49, "unenhanced_sommerfeld_coefficient_mJ_per_K2_per_mol_of_atoms": 1.15, "density_g_per_cm3": 5.86, "volume_Å3_per_atom": 19.81, "magnetic_order": "antiferromagnetic", "kind_of_order_is_decided_in_this_method": true, "net_moment_μB_per_formula_unit": 0.0, "dimensions_of_bonding": 3, "is_polar": false, "nearest_neighbours_Å": {"Rh–Cu": 2.54, "Ca–Rh": 2.98}, "neighbours": {"Ca": "6 Rh (2 at 2.98 and 4 at 3.05 Å), 4 Cu (2 at 3.13 and 2 at 3.44 Å) and 5 Ca (1 at 3.47 and 4 at 3.51 Å)", "Rh": "2 Cu at 2.54 Å, 2 Rh at 2.54 and 2.66 Å and 6 Ca (2 at 2.98 and 4 at 3.05 Å)", "Cu": "4 Rh at 2.54 Å and 8 Ca (4 at 3.13 and 4 at 3.44 Å) [distorted icosahedron]"}, "lowest_mixture_of_other_formulas": [{"formula": "Ca2Rh3Cu", "space_group": "R-3m", "share_of_atoms": 0.45, "formation_energy_eV_per_atom": -0.401, "structure_is_from": "Alexandria"}, {"formula": "CaRhCu", "space_group": "Imma", "share_of_atoms": 0.375, "formation_energy_eV_per_atom": -0.35, "structure_is_from": "Alexandria"}, {"formula": "Ca5Rh2", "space_group": "C2/c", "share_of_atoms": 0.175, "formation_energy_eV_per_atom": -0.333, "structure_is_from": "Alexandria"}], "energy_above_that_mixture_meV_per_atom": 32}, "structure": {"cell": {"a": 4.325, "b": 5.201, "c": 8.805}, "sites": [["Ca", "4i", 0, 0, 0.3032], ["Rh", "4g", 0, 0.2558, 0], ["Cu", "2b", 0, 0.5, 0.5]], "relaxed_in": "r²SCAN", "before_relaxation": {"source": "a calculated one from the Alexandria database", "space_group": "Immm", "cell": {"a": 4.325, "b": 5.341, "c": 8.784}, "sites": [["Ca", "4i", 0, 0, 0.3011], ["Rh", "4g", 0, 0.2569, 0], ["Cu", "2b", 0, 0.5, 0.5]]}}, "notes_on_the_results": {"notes": ["DFT often gives a metal weak moments that the real one lacks, so this one's may not be real."]}, "run_times": {"relaxation_and_ground_state": ["The learned potential PET-MAD, first guess at the structure, which DFT may not use (5 atoms): 13 s on 4 vCPUs (AMD EPYC).", "r²SCAN single point, 7 runs: from 8 s (5 atoms, 320 k-points, light settings) to 31 s (5 atoms, 960 k-points, spin-polarised) on 4 vCPUs (AMD EPYC), summing to 2.2 min.", "r²SCAN single point, 3 runs (10 atoms, spin-polarised): from 10 s (192 k-points, light settings) to 24 s (480 k-points) on 16 vCPUs (AMD EPYC), summing to 47 s.", "r²SCAN relaxation, 2 runs (spin-polarised): 13 s (5 atoms, 432 k-points, 6 steps) and 22 s (10 atoms, 480 k-points, 4 steps) on 16 vCPUs (AMD EPYC).", "r²SCAN single point, 2 runs (spin-polarised, light settings): 45 s (10 atoms, 160 k-points) and 76 s (5 atoms, 320 k-points) on 4 vCPUs (AMD EPYC).", "r²SCAN single point, 5 runs (10 atoms, 192 k-points, spin-polarised, light settings): 18 to 22 s each on 16 vCPUs (AMD EPYC), summing to 99 s.", "r²SCAN single point with band energies (10 atoms, 480 k-points, bands at 349 k-points, spin-polarised): 56 s on 16 vCPUs (AMD EPYC).", "Together these used 81 vCPU-minutes."]}}